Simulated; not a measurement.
{"formula": "La3AgAu2", "space_group": "P4/mmm", "property": "plasma frequency and Fermi velocity", "method": {"name": "r²SCAN", "program": "The DFT code and BoltzTraP2 26.3.1", "known_error": "In our tests on 28 metals, its plasma frequencies missed the measured ones by 13% in the median and were mostly too high, most of all in the magnets Fe and FeSn, at 1.7 and 2.6 times the measured."}, "notes": ["BoltzTraP2 interpolated the bands from 126 irreducible k-points. The sums over the Fermi surface are at 300 K, without spin–orbit coupling. The plasma frequency is Drude's, unscreened. All electrons are taken to have one mean free path λ, which isn't calculated. Correlations that make electrons heavier are left out."], "values": {"plasma_frequency_eV": 4.91, "rms_fermi_velocity_1e5_m_per_s": 5.88, "resistivity_times_mean_free_path_1e-16_ohm_m2": 12.7, "lowest_plasma_frequency_eV": 4.53, "highest_plasma_frequency_eV": 5.08, "resistivity_times_mean_free_path_along_best_axis_1e-16_ohm_m2": 12.0, "resistivity_times_mean_free_path_along_worst_axis_1e-16_ohm_m2": 14.2}, "structure": {"cell": {"a": 3.796, "c": 11.307}, "sites": [["La", "1a", 0, 0, 0], ["La", "2g", 0, 0, 0.327], ["Ag", "1d", 0.5, 0.5, 0.5], ["Au", "2h", 0.5, 0.5, 0.1684]], "relaxed_in": "r²SCAN", "starting_structure": "a calculated one from the Alexandria database"}, "ground_state": {"method": "r²SCAN", "program": "dft", "energy_above_hull_meV_per_atom": 44, "magnetic_order": "none"}, "notes_on_the_results": {"notes": ["The plasma frequency is 5.08 eV in the ab plane and 4.53 along c, with a root mean square of 4.91. On their own k-mesh, these sums have 0.72 states per eV and atom at the Fermi level.", "The resistivity times λ is 12.0 × 10⁻¹⁶ Ω m² in the ab plane and 14.2 along c, with a harmonic mean of 12.7."]}, "run_times": {"this_property": ["r²SCAN single point with band energies, 2 runs (6 atoms, 288 k-points): 20 s (bands at 56 k-points) and 26 s (bands at 126 k-points) on 4 vCPUs (AMD EPYC).", "r²SCAN single point with band energies (6 atoms, 288 k-points, bands at 320 k-points): 17 s on 16 vCPUs (AMD EPYC).", "BoltzTraP2, band interpolation and Boltzmann transport, 2 runs (6 atoms, 7 bands): 7 s (56 irreducible k-points) and 8 s (126 irreducible k-points) on 4 vCPUs (AMD EPYC).", "Together these used 8.6 vCPU-minutes."]}}